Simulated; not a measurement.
{"formula": "MnCoRhZn", "space_group": "F-43m", "property": "relaxed structure and formation energy", "method": {"name": "r²SCAN", "program": "dft", "known_error": "On magnetic metals in our tests, it missed measured formation enthalpies by 0.08 eV per atom and volumes by 2% on average. Its competing phases and elements may have used any of our builds. Put on one zero, their energies agreed within 0.13 meV per atom in nine of ten, but about one magnetic run in fifty ended in another state."}, "notes": ["A learned potential took the relaxation's first steps, and DFT finished it. No distortion of lower symmetry was looked for, except any that an order of spins or orbitals brings, so the crystal may be unstable against one.", "The hull is built from a list of measured and predicted phases of these elements, in the same method. Most of those were relaxed by a learned potential and then loosely by DFT, which in a few left the potential's cell as it was.", "In our tests the cohesive energies of 22 transition metals missed by 0.4 eV per atom on average, and a compound carries its elements' errors in proportion.", "The states at the Fermi level are averaged over about 0.1 eV.", "Our list of phases has no other structure of this formula, so none was compared.", "r²SCAN puts the magnetic metals Cr, Fe and Co too low in energy beside many of their compounds, so one that has been made can seem unstable, most of all where that element is among its competing phases. In our tests, the formation energies of CoSb, Co₂P, Zr₂Co, HfCo₂, FeGe, FeSi and Cr₃Si lay about 0.1 to 0.2 eV per atom above measured ones, but those of Pt's alloys with Cr or Fe (CrPt₃, FePt, FePt₃ and Fe₃Pt) lay about as far below.", "r²SCAN can give a metal moments that are too large, or that the real one lacks, and can choose the wrong order."], "caution": "Some of these results are doubtful; see the notes after them.", "values": {"formation_energy_eV_per_atom": -0.242, "energy_above_hull_meV_per_atom": 91, "cohesive_energy_eV_per_atom": 3.96, "band_gap_eV": 0.0, "states_at_fermi_level_per_eV_per_atom": 0.37, "unenhanced_sommerfeld_coefficient_mJ_per_K2_per_mol_of_atoms": 0.88, "density_g_per_cm3": 9.06, "volume_Å3_per_atom": 12.93, "magnetic_order": "antiferromagnetic", "kind_of_order_is_decided_in_this_method": true, "net_moment_μB_per_formula_unit": 0.0, "dimensions_of_bonding": 3, "is_polar": false, "nearest_neighbours_Å": {"Co–Zn": 2.56, "Mn–Co": 2.56, "Mn–Rh": 2.56}, "neighbours": {"Mn": "4 Co at 2.56 Å, 4 Rh at 2.56 Å and 6 Zn at 2.96 Å", "Co": "4 Mn at 2.56 Å, 4 Zn at 2.56 Å and 6 Rh at 2.96 Å", "Rh": "4 Mn at 2.56 Å, 4 Zn at 2.56 Å and 6 Co at 2.96 Å", "Zn": "4 Co at 2.56 Å, 4 Rh at 2.56 Å and 6 Mn at 2.96 Å"}, "lowest_mixture_of_other_formulas": [{"formula": "MnRh5Zn6", "space_group": "Immm", "share_of_atoms": 0.429, "formation_energy_eV_per_atom": -0.454, "structure_is_from": "Alexandria"}, {"formula": "MnCo2", "space_group": "Cmmm", "share_of_atoms": 0.321, "formation_energy_eV_per_atom": -0.151, "structure_is_from": "our own calculations"}, {"formula": "MnRh2Zn", "space_group": "Fm-3m", "share_of_atoms": 0.143, "formation_energy_eV_per_atom": -0.461, "structure_is_from": "the Materials Project"}, {"formula": "Mn2Co", "space_group": "I4/mmm", "share_of_atoms": 0.107, "formation_energy_eV_per_atom": -0.227, "structure_is_from": "our own calculations"}], "energy_above_that_mixture_meV_per_atom": 91}, "structure": {"cell": {"a": 5.914}, "sites": [["Mn", "4a", 0, 0, 0], ["Co", "4c", 0.25, 0.25, 0.25], ["Rh", "4d", 0.75, 0.75, 0.75], ["Zn", "4b", 0.5, 0.5, 0.5]], "relaxed_in": "r²SCAN", "before_relaxation": {"source": "a calculated one from the Open Quantum Materials Database", "space_group": "F-43m", "cell": {"a": 5.876}, "sites": [["Mn", "4a", 0, 0, 0], ["Co", "4c", 0.25, 0.25, 0.25], ["Rh", "4d", 0.75, 0.75, 0.75], ["Zn", "4b", 0.5, 0.5, 0.5]]}}, "notes_on_the_results": {"notes": ["The formation energy is relative to antiferromagnetic δ-Mn (lower in r²SCAN than its usual form), ferromagnetic fcc Co (lower in r²SCAN than its usual form), fcc Rh and hcp Zn.", "In its magnetic order, a distortion strains the crystal by up to 1.3% and shifts atoms by up to 0.03 Å, which is averaged out in the structure that is given."]}, "run_times": {"relaxation_and_ground_state": ["The learned potential PET-OMat, first guess at the structure, which DFT may not use (4 atoms): 7 s on 4 vCPUs (AMD EPYC).", "r²SCAN single point, 12 runs (spin-polarised): from 8 s (4 atoms, 9×9×9 k-mesh, light settings) to 87 s (16 atoms, 216 k-points, light settings) on 4 vCPUs (Intel Xeon), summing to 5.9 min.", "r²SCAN relaxation (4 atoms, 9×9×9 k-mesh, spin-polarised, 5 steps): 19 s on 4 vCPUs (Intel Xeon).", "r²SCAN relaxation, 2 runs (spin-polarised, 5 steps): 13 s (8 atoms, 392 k-points) and 19 s (4 atoms, 16×16×16 k-mesh) on 16 vCPUs (Intel Xeon).", "r²SCAN single point with band energies (8 atoms, 864 k-points, bands at 213 k-points, spin-polarised): 48 s on 16 vCPUs (Intel Xeon).", "Together these used 47 vCPU-minutes."]}}